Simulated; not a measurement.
{"formula": "Hf3RhO", "space_group": "Cmcm", "property": "relaxed structure and formation energy", "method": {"name": "r²SCAN", "program": "dft", "known_error": "On compounds other than oxides and halides in our tests, it missed measured formation enthalpies by 0.06 eV per atom and volumes by 1.6% on average. Its competing phases and elements may have used any of our builds. Put on one zero, their energies agreed within 0.13 meV per atom in nine of ten, but about one magnetic run in fifty ended in another state."}, "notes": ["A learned potential took the relaxation's first steps, and DFT finished it. No distortion of lower symmetry was looked for, except any that an order of spins or orbitals brings, so the crystal may be unstable against one.", "The values with spin–orbit coupling rest on a further run, with no atom moved. All the others leave it out.", "The hull is built from a list of measured and predicted phases of these elements, in the same method. Most of those were relaxed by a learned potential and then loosely by DFT, which in a few left the potential's cell as it was.", "In our tests the cohesive energies of 22 transition metals missed by 0.4 eV per atom on average, and a compound carries its elements' errors in proportion.", "The states at the Fermi level are averaged over about 0.1 eV.", "A label such as Hf1 counts that element's sites, in the structure's order.", "The formation energy is relative to hcp Hf, fcc Rh and O₂ molecules.", "Our list of phases has no other structure of this formula, so none was compared."], "structure": {"cell": {"a": 3.312, "b": 11.107, "c": 8.822}, "sites": [["Hf", "4c", 0, 0.0565, 0.25], ["Hf", "8f", 0, 0.3639, 0.059], ["Rh", "4c", 0, 0.7516, 0.25], ["O", "4a", 0, 0, 0]], "relaxed_in": "r²SCAN", "before_relaxation": {"source": "a calculated one from the Alexandria database", "space_group": "Cmcm", "cell": {"a": 3.332, "b": 11.117, "c": 8.868}, "sites": [["Hf", "4c", 0, 0.0559, 0.25], ["Hf", "8f", 0, 0.3642, 0.0573], ["Rh", "4c", 0, 0.7517, 0.25], ["O", "4a", 0, 0, 0]]}}, "values": {"formation_energy_eV_per_atom": -1.514, "energy_above_hull_meV_per_atom": 24, "cohesive_energy_eV_per_atom": 6.99, "band_gap_eV": 0.0, "states_at_fermi_level_per_eV_per_atom": 0.41, "unenhanced_sommerfeld_coefficient_mJ_per_K2_per_mol_of_atoms": 0.96, "density_g_per_cm3": 13.39, "volume_Å3_per_atom": 16.23, "magnetic_order": "none", "formation_energy_with_spin_orbit_eV_per_atom": -1.512, "band_gap_with_spin_orbit_eV": 0.0, "states_at_fermi_level_with_spin_orbit_per_eV_per_atom": 0.41, "dimensions_of_bonding": 3, "is_polar": false, "nearest_neighbours_Å": {"Hf–O": 2.29, "Hf–Rh": 2.67}, "neighbours": {"Hf1": "2 O at 2.29 Å (148° apart), 3 Rh (2 at 2.73 and 1 at 3.39 Å) and 10 Hf (4 at 3.19 and 6 at 3.31 Å)", "Hf2": "2 O at 2.30 Å (92° apart), 3 Rh (2 at 2.67 and 1 at 3.01 Å) and 10 Hf at 3.19 to 3.37 Å", "Rh": "9 Hf (8 at 2.67 to 3.01 and 1 at 3.39 Å) and 2 Rh at 3.31 Å", "O": "6 Hf (2 at 2.29 and 4 at 2.30 Å) [OHf₆ octahedron]"}, "lowest_mixture_of_other_formulas": [{"formula": "HfRh", "space_group": "Cmcm", "share_of_atoms": 0.4, "formation_energy_eV_per_atom": -0.946, "structure_is_by_analogy": true}, {"formula": "Hf6O", "space_group": "P-31c", "share_of_atoms": 0.382, "formation_energy_eV_per_atom": -0.865, "structure_is_by_analogy": true}, {"formula": "HfO2", "space_group": "P2_1/c", "share_of_atoms": 0.218, "formation_energy_eV_per_atom": -3.802, "structure_is_from": "the Materials Project"}], "energy_above_that_mixture_meV_per_atom": 24}, "notes_on_the_results": {"notes": ["The relaxed crystal is itself among the listed phases, one from Alexandria.", "No lower state came from starting with parallel or opposed spins."]}, "run_times": {"relaxation_and_ground_state": ["The learned potential PET-MAD, first guess at the structure, which DFT may not use (10 atoms): 11 s on 4 vCPUs (Intel Xeon).", "r²SCAN single point, 7 runs (10 atoms): from 11 s (192 k-points, light settings) to 31 s (192 k-points, spin-polarised, light settings) on 4 vCPUs, summing to 2.5 min.", "r²SCAN single point, 4 runs (20 atoms, 96 k-points, spin-polarised, light settings): 17 to 35 s each on 16 vCPUs, summing to 95 s.", "r²SCAN relaxation (10 atoms, 288 k-points, 5 steps): 30 s on 4 vCPUs (Intel Xeon 6975P-C).", "r²SCAN single point with band energies (10 atoms, 288 k-points, bands at 238 k-points): 66 s on 4 vCPUs (Intel Xeon 6975P-C).", "r²SCAN single point with density of states (10 atoms, 108 k-points, 864-point k-mesh for the density of states): 30 s on 4 vCPUs (AMD EPYC).", "r²SCAN+SOC single point with density of states (10 atoms, 108 k-points, 864-point k-mesh for the density of states): 40 s on 16 vCPUs (AMD EPYC).", "Together these used 55 vCPU-minutes."]}}